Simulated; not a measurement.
{"formula": "BaMn2As2", "space_group": "I4/mmm", "property": "the gap and the moments in a hybrid functional", "method": {"name": "a hybrid functional, starting from the crystal as relaxed in r²SCAN", "program": "dft", "settings": {"hybrid": "r2SCAN0"}, "run_in": "r²SCAN0", "as_run": ["The DFT code calculated the crystal as relaxed in r²SCAN, with no atom moved and in its magnetic order, in r²SCAN0, which has 25% exact exchange at every range, with the rest of exchange and correlation from r²SCAN."], "in_general": "Bands and any moments are made self-consistent in the hybrid from the ground state's magnetic order, with atoms held and without spin–orbit coupling. The less a crystal screens, the more exact exchange it needs. In our tests against 125 nonmagnetic solids' measured gaps, HSE06 was mostly nearer where PBE0 gave under 5 eV, which averaged 0.5 too wide. PBE0 was nearer above. Beyond 6.5 eV both fell short. The DFT code gives the levels and the moments, and our own scripts find the band edges among them."}, "notes": ["The DFT code calculated the crystal as relaxed in r²SCAN, with no atom moved and in its magnetic order, in r²SCAN0, which has 25% exact exchange at every range, with the rest of exchange and correlation from r²SCAN."], "values": {"band_gap_by_r²SCAN0_in_eV": 1.89}, "structure": {"cell": {"a": 4.162, "c": 13.491}, "sites": [["Ba", "2a", 0, 0, 0], ["Mn", "4d", 0, 0.5, 0.25], ["As", "4e", 0, 0, 0.3593]], "relaxed_in": "r²SCAN", "starting_structure": "a calculated one from the Materials Project"}, "notes_on_the_results": {"notes": ["Band gap (r²SCAN0): 1.89 eV, indirect, from Γ to the zone-boundary point k = (0, 0, 1). The least direct gap is 2.21 eV, at a point near k = (0, 0, 0.77). r²SCAN's own gap is 0.59 eV, from Γ to a point near k = (0, 0, 0.65), and its least direct gap is 0.79 eV. Here k is in the reciprocal axes of the conventional cell.", "Moments in r²SCAN0: Mn 4.27 (3.94 before) μB, with a net moment of 0.00 μB per formula unit."]}, "run_times": {"this_calculation": ["r²SCAN0 single point (5 atoms, 75 k-points, spin-polarised): 16 s on 16 vCPUs (AMD EPYC).", "r²SCAN0 single point with band energies, 2 runs (5 atoms, 75 k-points, spin-polarised): 30 s (bands at 4 k-points) and 30 s (bands at 2 k-points) on 16 vCPUs (AMD EPYC).", "Together these used 20 vCPU-minutes."]}}